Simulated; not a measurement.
{"formula": "La2Au2Ge3", "space_group": "Cmcm", "property": "orbital make-up of the electronic states", "method": {"name": "r²SCAN, with Löwdin's projections of the states", "program": "our DFT code", "known_error": "In our tests on 61 crystals, our DFT code and VASP agreed within 0.05 eV on a centre and 1 point on a share nine times in ten, but another choice of orbitals often changes a share by 10 to 60% of itself, and typically moves a centre by 0.1 eV, or by 0.3 for an early metal's d and 0.7 for a metal's p."}, "notes": ["Our DFT code projects the states on free atoms' orbitals, made orthogonal by Löwdin's method, and our own script averages over energy, so counts and shares are approximate.", "A shell's centre is the mean energy of the middle 80% of its filled states, over all its element's atoms, and its marks are the means around their 10% and 90% points. Its count includes its share of the bonds, so a formally empty shell has one too.", "Energies are from the Fermi level, and states are counted down to −12 eV, or −17 for La 5d, Ge 4s and Ge 4p. A shell may have gaps between its marks, so its centre is a mean and needn't be a level. Weight in a distant band can pull a mark far out, and the centre too.", "Densities of states are of both spins, and are converged to about 5%, except beside narrow peaks and in dips. Those at the Fermi level are averaged over about 0.1 eV, so beside a steep edge they take in its tail.", "The rest of the states lies in shells that aren't named, such as most elements' outer s, or in no orbital, as between the atoms. Most metals' empty p shells aren't projected on, so their neighbours' counts and shares take in part of that weight.", "The d shell of La is wide enough to take in part of the neighbours' states, so its weight in the filled states and at the Fermi level can be too high.", "The f shell of La is empty in the free atom, so its count is mixed in from other states, and its weight in the filled states and at the Fermi level depends much on the projection.", "These states are calculated without spin–orbit coupling, which would split Au 5d."], "values": {"filled_shells": {"La 5d": {"electrons_per_atom": 2.2, "centre_eV": -2.77, "lower_mark_eV": -8.1, "upper_mark_eV": -0.6}, "La 4f": {"electrons_per_atom": 0.2, "centre_eV": -2.15, "lower_mark_eV": -6.0, "upper_mark_eV": -0.4}, "Au 5d": {"electrons_per_atom": 9.6, "centre_eV": -5.15, "lower_mark_eV": -6.3, "upper_mark_eV": -3.6}, "Ge 4s": {"electrons_per_atom": 1.4, "centre_eV": -8.94, "lower_mark_eV": -11.0, "upper_mark_eV": -3.4}, "Ge 4p": {"electrons_per_atom": 2.9, "centre_eV": -3.26, "lower_mark_eV": -6.9, "upper_mark_eV": -1.0}}, "states_at_the_fermi_level_per_eV_per_atom": 0.25, "mean_states_per_eV_per_atom_in_ranges_from_the_fermi_level": {"−1.5 to 0 eV": 0.39, "−0.3 to 0 eV": 0.19, "0 to 0.3 eV": 0.33, "0 to 1.5 eV": 0.55}, "shares_at_the_fermi_level_percent": {"La 5d": 41, "Ge 4p": 28, "La 4f": 9, "Au 5d": 7, "Ge 4s": 5, "the rest": 10}, "states_at_the_fermi_level_per_eV_per_atom_of_its_element": {"La 5d": 0.36, "La 4f": 0.083, "Au 5d": 0.059, "Ge 4s": 0.029, "Ge 4p": 0.16}}, "structure": {"cell": {"a": 4.586, "b": 19.21, "c": 7.12}, "sites": [["La", "4c", 0, 0.0525, 0.25], ["La", "4c", 0, 0.8423, 0.25], ["Au", "8f", 0, 0.3144, 0.5535], ["Ge", "4c", 0, 0.2228, 0.25], ["Ge", "8f", 0, 0.4417, 0.0728]], "relaxed_in": "r²SCAN", "starting_structure": "a calculated one from the Alexandria database"}, "ground_state": {"method": "r²SCAN", "program": "our DFT code", "energy_above_hull_meV_per_atom": 55, "magnetic_order": "none"}, "notes_on_the_results": {"notes": ["Within 1.5 eV of the Fermi level the density of states, per eV and atom and averaged over about 0.1 eV, is highest (0.88) at the upper end of that range. Within 1.5 eV of the Fermi level it is lowest (0.18) at −0.20 eV."]}, "run_times": {"this_property": ["Our DFT code, r²SCAN single point with density of states (14 atoms, 320 k-points, 2,025-point k-mesh for the density of states): 42 s on 16 vCPUs (AMD EPYC)."]}}